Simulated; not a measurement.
{"formula": "NbBr2Cl2", "space_group": "Immm", "property": "orbital make-up of the electronic states", "method": {"name": "r²SCAN+rVV10, with Löwdin's projections of the states", "program": "our DFT code", "known_error": "In our tests on 61 crystals, our DFT code and VASP agreed within 0.05 eV on a centre and 1 point on a share nine times in ten, but another choice of orbitals often changes a share by 10 to 60% of itself, and typically moves a centre by 0.1 eV, or by 0.3 for an early metal's d and 0.7 for a metal's p."}, "notes": ["Our DFT code projects the states on free atoms' orbitals, made orthogonal by Löwdin's method, and our own script averages over energy, so counts and shares are approximate.", "A shell's centre is the mean energy of the middle 80% of its filled states, over all its element's atoms, and its marks are the means around their 10% and 90% points. Its count includes its share of the bonds, so a formally empty shell has one too.", "Energies are from the valence-band top, and states are counted down to −17 eV. A shell may have gaps between its marks, so its centre is a mean and needn't be a level. Weight in a distant band can pull a mark far out, and the centre too.", "The shares of the highest filled and the lowest empty state are means over any states that are degenerate with them. Those within 0.3 eV can differ, since a flatter band nearby can outweigh that state.", "The rest of the states lies in shells that aren't named, such as most elements' outer s, or in no orbital, as between the atoms. Most metals' empty p shells aren't projected on, so their neighbours' counts and shares take in part of that weight.", "These states are calculated without spin–orbit coupling, which would split Br 4p.", "The remaining notes are on the crystal's structure and ground state.", "The gap of a halide in r²SCAN+rVV10 is typically 25 to 35% too narrow, by our tests."], "structure": {"cell": {"a": 7.076, "b": 8.091, "c": 9.304}, "sites": [["Nb", "4e", 0.2158, 0, 0], ["Br", "4i", 0, 0, 0.2216], ["Br", "4j", 0.5, 0, 0.1925], ["Cl", "8n", 0.2407, 0.2849, 0]], "relaxed_in": "r²SCAN+rVV10", "starting_structure": "a calculated one from the Open Quantum Materials Database"}, "values": {"filled_shells": {"Nb 4d": {"electrons_per_atom": 3.7, "centre_eV": null, "lower_mark_eV": null, "upper_mark_eV": 0.0}, "Br 4p": {"electrons_per_atom": 5.2, "centre_eV": -2.8, "lower_mark_eV": -4.5, "upper_mark_eV": -1.1}, "Cl 3p": {"electrons_per_atom": 5.3, "centre_eV": -2.77, "lower_mark_eV": -4.5, "upper_mark_eV": -1.4}}, "shares_within_0.3_eV_of_the_valence_band_top_percent": {"Nb 4d": 79, "Br 4p": 17, "Cl 3p": 1, "the rest": 3}, "shares_within_0.3_eV_of_the_conduction_band_bottom_percent": {"Nb 4d": 66, "Cl 3p": 20, "Br 4p": 10, "the rest": 3}, "shares_of_the_highest_filled_state_percent": {"Nb 4d": 77, "Br 4p": 18, "Cl 3p": 2, "the rest": 3}, "shares_of_the_lowest_empty_state_percent": {"Nb 4d": 66, "Cl 3p": 19, "Br 4p": 11, "the rest": 4}}, "ground_state": {"method": "r²SCAN+rVV10", "program": "our DFT code", "energy_above_hull_meV_per_atom": 0, "magnetic_order": "none"}, "notes_on_the_results": {"notes": ["Part of Nb 4d lies far down, among the s bands, which pull its lower mark down to −9.4 eV, and can pull its centre too, which comes out at −3.15 eV, so neither is given as a value.", "The remaining notes are on the crystal's structure and ground state.", "The crystal's relaxation began in space group C2/m with 10 atoms in the primitive cell, and ended within 0.03 Å of the higher symmetry of space group Immm."]}, "run_times": {"this_property": ["Our DFT code, r²SCAN+rVV10 single point with density of states (10 atoms, 5×5×5 k-mesh, 10×10×10 k-mesh for the density of states): 54 s on 16 vCPUs (Intel Xeon)."]}}